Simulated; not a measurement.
{"formula": "SrCaAu2Sb2", "space_group": "P-3m1", "property": "relaxed structure and formation energy", "method": {"name": "r²SCAN+rVV10", "program": "dft", "known_error": "On compounds with a large volume per atom in our tests, it missed measured formation enthalpies by 0.06 eV per atom and volumes by 1.7% on average. Its competing phases and elements may have used one too. Put on one zero, their energies agreed within 0.13 meV per atom in nine of ten, but about one magnetic run in fifty ended in another state."}, "notes": ["A learned potential took the relaxation's first steps, and DFT finished it. No distortion of lower symmetry was looked for, except any that an order of spins or orbitals brings, so the crystal may be unstable against one.", "The values with spin–orbit coupling rest on a further run, with no atom moved. All the others leave it out.", "The hull is built from a list of measured and predicted phases of these elements, in the same method. Most of those were relaxed by a learned potential and then loosely by DFT, which in a few left the potential's cell as it was.", "In our tests the cohesive energies of 22 transition metals missed by 0.4 eV per atom on average, and a compound carries its elements' errors in proportion.", "The states at the Fermi level are averaged over about 0.1 eV.", "The formation energy is relative to fcc Sr (ferromagnetic in r²SCAN+rVV10, unlike the real metal; the moments lower that metal by about 8 meV per Sr atom), fcc Ca, fcc Au and rhombohedral Sb.", "Our list of phases has no other structure of this formula, so none was compared."], "structure": {"cell": {"a": 4.665, "c": 8.383}, "sites": [["Sr", "1a", 0, 0, 0], ["Ca", "1b", 0, 0, 0.5], ["Au", "2d", "1/3", "2/3", 0.2746], ["Sb", "2d", "1/3", "2/3", 0.7451]], "relaxed_in": "r²SCAN+rVV10", "before_relaxation": {"source": "a calculated one from the Open Quantum Materials Database", "space_group": "P-3m1", "cell": {"a": 4.71, "c": 8.393}, "sites": [["Sr", "1a", 0, 0, 0], ["Ca", "1b", 0, 0, 0.5], ["Au", "2d", "1/3", "2/3", 0.2723], ["Sb", "2d", "1/3", "2/3", 0.7438]]}}, "values": {"formation_energy_eV_per_atom": -0.954, "energy_above_hull_meV_per_atom": 2, "cohesive_energy_eV_per_atom": 3.85, "band_gap_eV": 0.0, "states_at_fermi_level_per_eV_per_atom": 0.04, "unenhanced_sommerfeld_coefficient_mJ_per_K2_per_mol_of_atoms": 0.09, "density_g_per_cm3": 8.04, "volume_Å3_per_atom": 26.33, "magnetic_order": "none", "formation_energy_with_spin_orbit_eV_per_atom": -0.958, "band_gap_with_spin_orbit_eV": 0.0, "states_at_fermi_level_with_spin_orbit_per_eV_per_atom": 0.03, "dimensions_of_bonding": 3, "is_polar": false, "nearest_neighbours_Å": {"Au–Sb": 2.7, "Ca–Au": 3.29, "Sr–Sb": 3.44}, "neighbours": {"Sr": "6 Sb at 3.44 Å and 6 Au at 3.54 Å", "Ca": "6 Au at 3.29 Å and 6 Sb at 3.39 Å", "Au": "3 Sb at 2.70 Å, 3 Ca at 3.29 Å and 3 Sr at 3.54 Å", "Sb": "3 Au at 2.70 Å, 3 Ca at 3.39 Å and 3 Sr at 3.44 Å"}, "lowest_mixture_of_other_formulas": [{"formula": "CaAuSb", "space_group": "P6_3mc", "share_of_atoms": 0.5, "formation_energy_eV_per_atom": -0.91, "structure_is_from": "OQMD"}, {"formula": "SrAuSb", "space_group": "P6_3/mmc", "share_of_atoms": 0.5, "formation_energy_eV_per_atom": -1.002}], "energy_above_that_mixture_meV_per_atom": 2}, "notes_on_the_results": {"notes": ["The relaxed crystal is itself among the listed phases, one from OQMD.", "No lower state came from starting with parallel spins.", "It has no gap, as the valence and conduction bands overlap, by at least 0.35 eV.", "With spin–orbit coupling it has no gap, as the valence and conduction bands overlap by at least 0.18 eV. Without it there is none, as they overlap by at least 0.35 eV. The two overlaps come from different k-points, so a change in them needn't all be the coupling's."]}, "run_times": {"relaxation_and_ground_state": ["The learned potential PET-MAD, first guess at the structure, which DFT may not use (6 atoms): 11 s on 4 vCPUs (AMD EPYC).", "r²SCAN+rVV10 single point, 5 runs (6 atoms): from 7 s (75 k-points, spin-polarised) to 17 s (648 k-points) on 4 vCPUs (AMD EPYC), summing to 57 s.", "r²SCAN+rVV10 relaxation (6 atoms, 288 k-points, 6 steps): 10 s on 16 vCPUs (AMD EPYC).", "r²SCAN+rVV10 single point with band energies, 2 runs (6 atoms, 375 k-points): 11 s (bands at 161 k-points) and 14 s (bands at 574 k-points) on 16 vCPUs (AMD EPYC).", "r²SCAN+rVV10 single point with band energies, 2 runs (6 atoms, 375 k-points): 9 s (bands at 15 k-points) and 13 s (bands at 19 k-points) on 4 vCPUs (AMD EPYC).", "r²SCAN+rVV10 single point with density of states (6 atoms, 196 k-points, 1,568-point k-mesh for the density of states): 6 s on 16 vCPUs (AMD EPYC).", "r²SCAN+rVV10+SOC single point with density of states (6 atoms, 196 k-points, 1,568-point k-mesh for the density of states): 19 s on 16 vCPUs (AMD EPYC).", "r²SCAN+rVV10+SOC single point with band energies (6 atoms, 196 k-points, bands at 10 k-points): 10 s on 16 vCPUs (AMD EPYC).", "Together these used 25 vCPU-minutes."]}}